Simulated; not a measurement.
{"material": "amorphous Ti₀.₈Hf₀.₂O₁.₂₂N₀.₅₂ on GaN", "family": "amorphous insulators on GaN and silicon carbide", "design": {"channel": "GaN", "host": "Ti", "guest": "Hf", "share": 0.2, "nitrogen": 0.3}, "what": "one cell of amorphous Ti₀.₈Hf₀.₂O₁.₂₂N₀.₅₂", "formula": "Hf8Ti31N20O48", "method": "Quenched from the melt with the learned potential PET-MAD, which also gave the vibrations, and relaxed with its cell in r²SCAN (our DFT code). The gap with vibrations is from one snapshot, so its difference from the gap at rest is noisy. A gap is at Γ. It passes over one filled level for every 20 anions, and up to as many empty ones that are spread over fewer than ten atoms. The optical permittivity is from r²SCAN in VASP.", "check_against_measurements": {"summary": "Barriers for holes were compared with 18 photoemission values from three groups, mostly of simple oxides on GaN. A change of insulator within one group's values was 0.63 eV off, against 1.03 eV for predicting no change, but among the metal oxides alone it was hardly better than predicting no change. Barriers for electrons failed the same check (1.6 eV off, no better than no change), and oxynitrides, the interface's own dipole and the other properties are unchecked.", "properties": {"barrier for holes": {"bar": "missed, with an error in a change of 0.63 eV, where 0.5 was allowed and predicting no change gives 1.03", "least_change_taken_as_resolved": "0.65 eV"}}, "failed": {"barrier for electrons": "an error in a change of 1.63 eV, against a bar of 0.50 and 1.60 for predicting no change"}}, "known_limit": "Against 12 measured cases on GaN and SiC, ten of this method's conduction edges were within about 0.8 eV, as often high as low. MgO's was about 3 eV too low, and that of an oxide of Al and Ti 1.5 eV too high. So a change in the barrier for electrons between insulators was no better than predicting none.", "caveats": ["By our own rule, a cell is partly crystallised if its cations' strongest Bragg peak is over half a perfect crystal's. Glassy ones have 0.15 to 0.4 of it, and some lie between.", "The hybrid's gaps of these glasses can miss those of real films by about 2 eV either way. Silica's is 9.9 eV against a measured 8.9 (Afanas'ev and Stesmans, 2000), and MgO's barriers on GaN are 2.3 eV for holes and 0.1 for electrons, against a measured 1.2 and 2.8 (Supardan and colleagues, 2019)."], "quench_ps": 14.1, "partly_crystallised": false, "gap_ev": {"r2scan": 2.521, "hse06": 3.477, "dielectric_dependent_pbe0": 3.56, "dielectric_dependent_pbe0_with_vibrations": 3.419}, "cations": {"Hf": {"anions_around": 6.125, "median_bond_angstrom": 2.119}, "Ti": {"anions_around": 5.355, "median_bond_angstrom": 1.954}}, "largest_force_left_ev_angstrom": 0.022, "structure_from_learned_potential": {"lattice_angstrom": [[11.048, 0.0, 0.0], [0.0, 11.048, 0.0], [0.0, 0.0, 11.048]], "sites_fractional": [["O", 0.6095, 0.9684, 0.7184], ["O", 0.6267, 0.4432, 0.5041], ["O", 0.8121, 0.6265, 0.0307], ["N", 0.2055, 0.3231, 0.9609], ["N", 0.7921, 0.311, 0.6837], ["O", 0.6791, 0.5704, 0.723], ["Ti", 0.9061, 0.7643, 0.7009], ["Ti", 0.7191, 0.6147, 0.5525], ["Ti", 0.129, 0.8343, 0.3236], ["Ti", 0.4498, 0.0369, 0.0189], ["Ti", 0.2767, 0.0244, 0.2092], ["Hf", 0.2647, 0.3141, 0.3492], ["Ti", 0.8157, 0.4731, 0.7623], ["N", 0.1498, 0.5414, 0.8771], ["O", 0.0799, 0.5313, 0.1051], ["O", 0.939, 0.1095, 0.3576], ["Ti", 0.6748, 0.4481, 0.3222], ["O", 0.8507, 0.4966, 0.5857], ["O", 0.1421, 0.9071, 0.1701], ["Ti", 0.456, 0.4033, 0.1574], ["O", 0.0017, 0.2072, 0.8189], ["O", 0.4744, 0.6897, 0.772], ["Ti", 0.9958, 0.4243, 0.5275], ["Hf", 0.86, 0.2323, 0.2607], ["O", 0.9606, 0.9973, 0.6307], ["O", 0.3024, 0.391, 0.5267], ["N", 0.2526, 0.9391, 0.376], ["O", 0.7508, 0.9149, 0.4192], ["N", 0.9296, 0.616, 0.7768], ["Ti", 0.3368, 0.0082, 0.4962], ["Ti", 0.4345, 0.7453, 0.0953], ["Ti", 0.7343, 0.9534, 0.1187], ["O", 0.0275, 0.7697, 0.0003], ["Ti", 0.1929, 0.2093, 0.6101], ["O", 0.5285, 0.2574, 0.5891], ["N", 0.0791, 0.7877, 0.7066], ["N", 0.585, 0.7466, 0.5279], ["N", 0.4243, 0.5863, 0.484], ["Ti", 0.4633, 0.4134, 0.5748], ["O", 0.0715, 0.4283, 0.6878], ["O", 0.3141, 0.6423, 0.0805], ["N", 0.4206, 0.4442, 0.9793], ["Ti", 0.0406, 0.9254, 0.0256], ["Ti", 0.719, 0.361, 0.0527], ["O", 0.5726, 0.6646, 0.0246], ["O", 0.6966, 0.2673, 0.3679], ["O", 0.4411, 0.1772, 0.9115], ["N", 0.1212, 0.4363, 0.388], ["Hf", 0.9817, 0.6015, 0.9619], ["O", 0.7449, 0.7976, 0.1979], ["O", 0.3826, 0.8819, 0.018], ["Hf", 0.608, 0.9364, 0.5426], ["O", 0.8227, 0.2301, 0.0614], ["O", 0.4103, 0.8865, 0.5893], ["Ti", 0.24, 0.4944, 0.0316], ["N", 0.2769, 0.3837, 0.1741], ["O", 0.6865, 0.4366, 0.9045], ["O", 0.7986, 0.8344, 0.8055], ["O", 0.4726, 0.7699, 0.2552], ["N", 0.588, 0.2935, 0.134], ["N", 0.837, 0.7337, 0.5456], ["Ti", 0.8837, 0.1736, 0.6821], ["N", 0.5484, 0.5302, 0.2379], ["N", 0.7131, 0.6193, 0.3662], ["O", 0.5043, 0.0465, 0.4381], ["O", 0.7226, 0.0852, 0.2243], ["O", 0.4531, 0.431, 0.7417], ["Ti", 0.0971, 0.9484, 0.7168], ["Ti", 0.7046, 0.6389, 0.1451], ["Ti", 0.8383, 0.7552, 0.3708], ["Ti", 0.3674, 0.3137, 0.8698], ["N", 0.7898, 0.4479, 0.1872], ["O", 0.203, 0.1639, 0.2642], ["Hf", 0.5582, 0.1626, 0.2814], ["Ti", 0.7074, 0.9618, 0.8475], ["O", 0.0405, 0.1207, 0.0561], ["Hf", 0.9922, 0.4819, 0.2562], ["O", 0.0892, 0.9768, 0.8766], ["Ti", 0.0834, 0.3661, 0.8426], ["O", 0.981, 0.8713, 0.3946], ["N", 0.8698, 0.9735, 0.02], ["O", 0.2486, 0.2776, 0.7445], ["Hf", 0.5417, 0.5491, 0.8643], ["Ti", 0.8824, 0.0084, 0.4711], ["O", 0.8019, 0.0986, 0.8196], ["Ti", 0.5295, 0.6644, 0.3732], ["O", 0.2659, 0.6469, 0.6424], ["N", 0.7663, 0.1113, 0.5564], ["O", 0.9455, 0.6565, 0.2936], ["O", 0.0332, 0.2405, 0.5703], ["O", 0.9289, 0.4186, 0.9022], ["O", 0.2187, 0.0406, 0.6371], ["O", 0.2906, 0.1744, 0.4786], ["Ti", 0.163, 0.2343, 0.1025], ["O", 0.0612, 0.589, 0.5479], ["O", 0.2033, 0.6924, 0.3441], ["O", 0.8949, 0.3758, 0.3882], ["Ti", 0.1125, 0.6095, 0.7189], ["Ti", 0.4291, 0.7187, 0.62], ["Hf", 0.2295, 0.572, 0.4725], ["N", 0.4461, 0.0492, 0.1889], ["N", 0.6154, 0.9724, 0.9981], ["O", 0.0169, 0.3055, 0.1886], ["Ti", 0.9118, 0.1365, 0.9552], ["O", 0.4486, 0.3081, 0.3263], ["O", 0.265, 0.0967, 0.0562], ["Ti", 0.6868, 0.2691, 0.5499]]}, "structure_after_r2scan": {"lattice_angstrom": [[10.95, -0.011, 0.239], [-0.011, 11.37, 0.056], [0.239, 0.056, 10.895]], "sites_fractional": [["O", 0.6157, 0.9669, 0.7093], ["O", 0.6307, 0.4457, 0.4944], ["O", 0.7966, 0.6093, 0.0582], ["N", 0.2065, 0.3256, 0.9615], ["N", 0.7978, 0.3151, 0.6898], ["O", 0.6765, 0.5752, 0.7165], ["Ti", 0.8946, 0.7466, 0.6993], ["Ti", 0.7212, 0.6055, 0.5425], ["Ti", 0.136, 0.8364, 0.3272], ["Ti", 0.4555, 0.0414, 0.0112], ["Ti", 0.2786, 0.0273, 0.2019], ["Hf", 0.2613, 0.3111, 0.3545], ["Ti", 0.8104, 0.4738, 0.764], ["N", 0.1425, 0.5398, 0.8828], ["O", 0.0748, 0.5293, 0.1107], ["O", 0.9454, 0.1062, 0.3466], ["Ti", 0.6742, 0.4407, 0.3083], ["O", 0.8482, 0.5009, 0.5853], ["O", 0.1469, 0.9038, 0.1703], ["Ti", 0.4608, 0.4031, 0.1515], ["O", 0.0138, 0.2101, 0.8187], ["O", 0.4655, 0.6885, 0.7713], ["Ti", 0.9965, 0.415, 0.5332], ["Hf", 0.8599, 0.2281, 0.2535], ["O", 0.9674, 0.0068, 0.6219], ["O", 0.3114, 0.3985, 0.5149], ["N", 0.2541, 0.9449, 0.3758], ["O", 0.7515, 0.9219, 0.4271], ["N", 0.9226, 0.6098, 0.7887], ["Ti", 0.3329, 0.0093, 0.5004], ["Ti", 0.4232, 0.7506, 0.0826], ["Ti", 0.7284, 0.958, 0.1226], ["O", 0.0185, 0.7662, 0.0066], ["Ti", 0.1845, 0.191, 0.6328], ["O", 0.5376, 0.2643, 0.5854], ["N", 0.0642, 0.7826, 0.7025], ["N", 0.5797, 0.7473, 0.5194], ["N", 0.4249, 0.5875, 0.4861], ["Ti", 0.4665, 0.4129, 0.5716], ["O", 0.0681, 0.4271, 0.6974], ["O", 0.3065, 0.6444, 0.0742], ["N", 0.4192, 0.4461, 0.9785], ["Ti", 0.0364, 0.9175, 0.0334], ["Ti", 0.7425, 0.3671, 0.0466], ["O", 0.5628, 0.675, 0.0105], ["O", 0.6944, 0.2681, 0.3621], ["O", 0.4485, 0.1862, 0.9135], ["N", 0.1188, 0.4342, 0.3947], ["Hf", 0.9708, 0.6018, 0.9779], ["O", 0.7446, 0.8078, 0.2006], ["O", 0.3778, 0.8919, 0.0197], ["Hf", 0.5976, 0.9286, 0.5366], ["O", 0.8309, 0.2273, 0.0505], ["O", 0.4041, 0.883, 0.5855], ["Ti", 0.2405, 0.4942, 0.0355], ["N", 0.2777, 0.386, 0.1771], ["O", 0.6861, 0.4471, 0.9023], ["O", 0.8048, 0.836, 0.8064], ["O", 0.491, 0.7602, 0.2352], ["N", 0.6024, 0.3052, 0.1329], ["N", 0.8318, 0.7282, 0.5368], ["Ti", 0.8877, 0.1793, 0.6802], ["N", 0.553, 0.5297, 0.2229], ["N", 0.7094, 0.6191, 0.3512], ["O", 0.5003, 0.0495, 0.4372], ["O", 0.7213, 0.0898, 0.2246], ["O", 0.4551, 0.4332, 0.7406], ["Ti", 0.0829, 0.939, 0.7167], ["Ti", 0.673, 0.6624, 0.15], ["Ti", 0.8429, 0.7554, 0.3629], ["Ti", 0.3702, 0.3154, 0.869], ["N", 0.8104, 0.4188, 0.1961], ["O", 0.211, 0.1635, 0.2647], ["Hf", 0.5568, 0.1654, 0.2835], ["Ti", 0.7118, 0.9636, 0.8386], ["O", 0.0411, 0.1198, 0.0688], ["Hf", 0.9876, 0.4756, 0.2656], ["O", 0.065, 0.9798, 0.8781], ["Ti", 0.0764, 0.3747, 0.8549], ["O", 0.9806, 0.8696, 0.3886], ["N", 0.8725, 0.9719, 0.035], ["O", 0.2644, 0.2747, 0.7375], ["Hf", 0.5382, 0.5522, 0.86], ["Ti", 0.885, 0.0144, 0.4667], ["O", 0.8137, 0.0929, 0.8208], ["Ti", 0.5292, 0.6646, 0.3735], ["O", 0.2589, 0.6477, 0.6423], ["N", 0.7817, 0.1309, 0.5511], ["O", 0.9503, 0.6499, 0.3001], ["O", 0.036, 0.244, 0.5751], ["O", 0.9196, 0.4195, 0.9188], ["O", 0.2186, 0.0276, 0.6524], ["O", 0.2799, 0.1734, 0.4918], ["Ti", 0.1644, 0.2343, 0.1062], ["O", 0.0594, 0.5813, 0.5549], ["O", 0.2115, 0.6976, 0.3505], ["O", 0.8938, 0.3633, 0.4049], ["Ti", 0.1063, 0.6054, 0.7227], ["Ti", 0.4235, 0.7172, 0.6184], ["Hf", 0.2287, 0.5702, 0.4719], ["N", 0.4514, 0.0576, 0.1814], ["N", 0.6191, 0.9744, 0.9912], ["O", 0.0259, 0.3045, 0.1925], ["Ti", 0.9289, 0.1275, 0.9526], ["O", 0.4472, 0.3074, 0.3214], ["O", 0.2647, 0.0954, 0.0508], ["Ti", 0.7002, 0.2796, 0.5461]]}, "run_times": ["r²SCAN and HSE06 on the channel's crystal in our DFT code (4 atoms): 11 s on 16 vCPUs (Intel Xeon).", "melt, quench and vibrations of the glass with PET-MAD, 6 runs (107 atoms): 1,884 to 1,922 s each on 4 vCPUs (AMD EPYC).", "r²SCAN relaxation of the glass in our DFT code, with no result: 953 s on 16 vCPUs (Intel Xeon).", "r²SCAN relaxation of the glass in our DFT code, 5 runs (107 atoms): 453 to 634 s each on 16 vCPUs (Intel Xeon).", "levels of the glass in our DFT code, once with HSE06 and twice with dielectric-dependent PBE0, 5 runs (107 atoms): 403 to 906 s each on 16 vCPUs (AMD EPYC, Intel Xeon).", "melt and quench of the insulator on the channel with PET-MAD, 10 runs (288 atoms): 528 to 2,884 s each on 16 vCPUs (AMD EPYC, Intel Xeon).", "r²SCAN relaxation of the stack in our DFT code, 10 runs (378 atoms): 586 to 856 s each on 16 vCPUs (Intel Xeon)."]}